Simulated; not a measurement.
{"material": "amorphous Hf₃₉Al₂₁La₂₀Ti₂₀ oxide", "nominal_atomic_percent": {"Al": 7.51, "Hf": 13.95, "La": 7.16, "O": 64.22, "Ti": 7.16}, "how_its_cells_were_made": "The learned potential PET-MAD-S 1.6 cooled 6 melts of about 100 atoms (starting temperature 4000 to 4500 K) at 88 to 99 K/ps, with its pressure corrected to DFT's, to 45% of their starting temperature, and then to 300 K in a few ps. VASP, in r²SCAN+rVV10 without spin, then relaxed each glass's atoms and volume at 0 K. Springs kept the hot anions from pairing. So fast a quench leaves more disorder than a real glass has, and the composition may really crystallise or unmix.", "cell": "Number 2 of 6. One cell's values scatter about the glass's.", "atoms_in_the_cell": {"Al": 7, "Hf": 14, "La": 7, "O": 63, "Ti": 7}, "structure": {"method": "A learned potential's quench, last relaxed in r²SCAN+rVV10 by our DFT code.", "cubic_cell_side_angstrom": 10.716, "positions_angstrom": {"Al": [[10.1, 5.92, 4.82], [2.55, 5.33, 4.3], [2.3, 3.24, 10.23], [7.33, 5.31, 10.56], [3.11, 10.16, 10.07], [5.14, 1.64, 9.77], [9.35, 3.12, 3.61]], "Hf": [[6.82, 1.71, 4.39], [3.28, 8.21, 1.64], [1.18, 4.7, 1.85], [0.94, 8.07, 3.85], [4.68, 7.16, 9.66], [7.0, 4.98, 5.07], [4.32, 7.33, 6.5], [4.0, 2.35, 5.22], [8.03, 1.86, 0.6], [5.97, 9.99, 1.41], [4.21, 9.9, 4.49], [8.71, 6.5, 2.18], [9.49, 7.79, 7.1], [7.44, 8.84, 4.21]], "La": [[4.67, 3.63, 1.67], [1.39, 1.03, 2.47], [1.13, 2.69, 6.79], [6.25, 10.22, 7.52], [0.06, 0.37, 9.53], [5.05, 4.15, 7.83], [0.6, 7.02, 10.19]], "O": [[0.89, 5.78, 3.8], [8.19, 8.76, 8.58], [2.96, 0.84, 4.37], [1.75, 0.08, 0.3], [9.64, 7.51, 3.66], [3.49, 2.46, 7.13], [7.53, 4.15, 7.43], [2.61, 3.8, 5.09], [4.45, 6.57, 1.09], [0.24, 7.3, 5.76], [9.85, 0.91, 1.17], [7.99, 2.26, 2.64], [6.21, 2.01, 8.42], [2.35, 2.86, 1.25], [8.74, 10.45, 3.76], [4.08, 3.04, 9.97], [3.14, 6.83, 4.92], [10.26, 5.76, 1.23], [5.89, 5.56, 9.64], [5.31, 0.66, 5.6], [7.1, 6.84, 3.84], [5.68, 5.92, 6.27], [8.49, 9.13, 5.92], [7.86, 8.55, 2.09], [0.23, 9.58, 2.54], [0.53, 9.75, 5.1], [8.97, 4.99, 3.61], [0.17, 0.44, 7.03], [10.29, 1.74, 4.64], [5.22, 8.27, 8.12], [4.02, 10.09, 1.1], [8.53, 1.29, 9.32], [7.88, 3.68, 10.58], [3.64, 6.25, 8.12], [8.59, 6.16, 6.01], [6.22, 10.46, 3.41], [1.76, 4.93, 10.54], [8.1, 3.21, 4.93], [2.66, 9.15, 3.36], [6.89, 5.56, 1.57], [8.04, 1.04, 6.4], [5.79, 3.28, 5.61], [4.63, 0.05, 9.37], [3.17, 9.2, 6.15], [5.97, 1.49, 0.65], [5.41, 5.05, 3.64], [9.83, 6.16, 8.38], [3.01, 4.95, 2.66], [0.36, 8.63, 8.08], [7.74, 10.42, 0.5], [5.07, 8.36, 2.83], [1.54, 7.32, 1.83], [6.1, 8.47, 10.69], [5.71, 8.72, 5.46], [2.24, 10.33, 8.44], [2.99, 8.3, 10.26], [5.16, 2.25, 3.37], [9.82, 8.93, 0.21], [8.34, 6.76, 10.64], [0.09, 3.21, 2.59], [10.54, 4.56, 5.96], [9.73, 3.07, 7.9], [1.28, 2.39, 9.14]], "Ti": [[8.01, 8.57, 10.34], [9.78, 0.18, 5.38], [5.64, 6.5, 2.63], [9.38, 9.95, 1.86], [9.3, 4.76, 7.32], [1.47, 9.68, 6.99], [8.03, 2.26, 7.83]]}}, "density": {"method": "The volume that VASP's r²SCAN+rVV10 gave after the learned potential's quench.", "known_error": "It was 4% from the measured density (root mean square) in 45 oxide glasses and dense films.", "g_per_cm3": 6.75}, "thermal_conductivity": {"method": "Calculated by the harmonic theory of Allen and Feldman, in r²SCAN+rVV10 without spin, by our plane-wave PAW DFT code. That relaxed the cell's atoms again at its volume, to 0.003 eV/Å, and found its force constants by perturbation theory, at 500 eV and Γ. They were interpolated to 4×4×4 wavevectors, with the long-ranged forces of the Born charges. A mode's diffusivity sums its couplings to the others by the heat flux, and we gave that sum's delta function a Gaussian's standard deviation of 1.2 meV, which is four spacings of the lower half of the modes. The modes have Bose–Einstein statistics, and the structure is frozen at every temperature. Anharmonicity, the long free paths of sound waves, any electrons' heat and a film's interfaces are left out.", "known_error": "It usually reads low, and it failed its check on films. For about 55 bulk oxide glasses at room temperature, it gave a median 0.8 of the measured value, and 0.65 to 1.1 for eight in ten. About a quarter of those were measured as diffusivities, which we multiplied by our own heat capacities. For 19 oxide and nitride films the median was 0.8 too, but that range was 0.5 to 1.6, and it predicted the changes between one laboratory's films no better than assuming none. In–Zn and In–Ga–Zn oxides read 0.45 to 0.75, and no oxide of Hf or Zr could be checked. Other temperatures are nearly unchecked, and the cold values can be much lower still, as Si₃N₄'s was at 100 K.", "at_300_k_w_per_m_k": 0.835, "along_x_y_and_z_at_300_k_w_per_m_k": [0.818, 0.842, 0.846], "by_temperature_w_per_m_k": {"100 K": 0.393, "150 K": 0.555, "200 K": 0.679, "250 K": 0.77, "300 K": 0.835, "400 K": 0.918, "500 K": 0.964, "600 K": 0.992}}, "dielectric_response": {"method": "Perturbation theory in r²SCAN+rVV10 by our DFT code, on a shifted 2×2×2 mesh, with the ions' part from the harmonic modes at Γ. One soft mode can dominate that part in a cell.", "known_error": "These weren't themselves checked against measurements. In 356 oxide cells both constants were a median 2% above those of a method in VASP, whose static constant erred by about 25% against measured oxides. That one was 1.6 to 1.8 times too high for five of nine films with much La or Zr, and only 0.4 to 0.6 of the four highest measured constants, those of Nb₂O₅, SrTa₂O₆, LaLuO₃ and a bismuth borate.", "electronic_dielectric_constant": 4.23, "static_dielectric_constant": 17.5, "mean_born_charges_e": {"Al": 3.01, "Hf": 4.89, "La": 4.27, "O": -2.39, "Ti": 4.45}}, "run_times": ["r²SCAN+rVV10 relaxation, perturbation theory with a field and Allen–Feldman sums in our DFT code (98 atoms): 692 s on 16 vCPUs (AMD EPYC)."]}